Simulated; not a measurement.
{"formula": "Mg3PdGa", "space_group": "Pm", "property": "plasma frequency and Fermi velocity", "method": {"name": "r²SCAN", "program": "The DFT code and BoltzTraP2 26.3.1", "known_error": "In our tests on 28 metals, its plasma frequencies missed the measured ones by 13% in the median and were mostly too high, most of all in the magnets Fe and FeSn, at 1.7 and 2.6 times the measured."}, "notes": ["BoltzTraP2 interpolated the bands from 852 irreducible k-points. The sums over the Fermi surface are at 300 K, without spin–orbit coupling. The plasma frequency is Drude's, unscreened. All electrons are taken to have one mean free path λ, which isn't calculated. Correlations that make electrons heavier are left out."], "caution": "The crystal's structure or ground state is in some doubt; see the notes after the results.", "values": {"plasma_frequency_eV": 4.87, "rms_fermi_velocity_1e5_m_per_s": 7.72, "resistivity_times_mean_free_path_1e-16_ohm_m2": 17.0, "lowest_plasma_frequency_eV": 4.21, "highest_plasma_frequency_eV": 5.61, "resistivity_times_mean_free_path_along_best_axis_1e-16_ohm_m2": 14.0, "resistivity_times_mean_free_path_along_worst_axis_1e-16_ohm_m2": 21.1}, "structure": {"cell": {"a": 5.546, "b": 4.451, "c": 7.917, "beta": 109.32}, "sites": [["Mg", "1a", 0, 0, 0], ["Mg", "1a", 0.0874, 0, 0.4354], ["Mg", "1a", 0.3914, 0, 0.8085], ["Mg", "1a", 0.6301, 0, 0.5232], ["Mg", "1b", 0.2875, 0.5, 0.2526], ["Mg", "1b", 0.9682, 0.5, 0.714], ["Pd", "1b", 0.4033, 0.5, 0.6167], ["Pd", "1b", 0.8014, 0.5, 0.3402], ["Ga", "1a", 0.5774, 0, 0.1678], ["Ga", "1b", 0.689, 0.5, 0.9817]], "relaxed_in": "r²SCAN", "starting_structure": "a calculated one from the Alexandria database"}, "ground_state": {"method": "r²SCAN", "program": "dft", "energy_above_hull_meV_per_atom": 84, "magnetic_order": "none"}, "notes_on_the_results": {"notes": ["The plasma frequency is 5.61 eV along b, 4.69 at 5° from c and 4.21 at 5° from the normal to the bc plane, with a root mean square of 4.87. On their own k-mesh, these sums have 0.28 states per eV and atom at the Fermi level.", "The resistivity times λ is 14.0 × 10⁻¹⁶ Ω m² along b, 17.4 at 17° from c and 21.1 at 17° from the normal to the bc plane, with a harmonic mean of 17.0.", "The remaining notes are on the crystal's structure and ground state.", "Started from a learned potential's guess instead, DFT relaxes the crystal into another form, with space group Pm and 19.09 Å³ per atom, which is 9 meV per atom lower.", "Another structure of this formula, one from Alexandria in space group Pmmn, lies 57 meV per atom below the crystal."]}, "run_times": {"this_property": ["r²SCAN single point with band energies, 5 runs (10 atoms, 252 k-points): from 7 s (bands at 124 k-points) to 60 s (bands at 320 k-points) on 16 vCPUs, summing to 2.8 min.", "BoltzTraP2, band interpolation and Boltzmann transport, 3 runs (10 atoms, 6 bands): from 8 s (124 irreducible k-points) to 17 s (852 irreducible k-points) on 4 vCPUs (AMD EPYC), summing to 35 s.", "Together these used 47 vCPU-minutes."]}}